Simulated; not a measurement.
{"formula": "InF2", "space_group": "C2/c", "property": "electric field gradients and quadrupole couplings", "method": {"name": "r²SCAN", "program": "dft", "known_error": "In our tests on 74 crystals, 83 quadrupole couplings of various elements lay typically 10% from the measured ones, and within 25% four times in five, though small ones can be far off."}, "notes": ["The gradients are for atoms at rest. Vzz is the tensor's principal value of largest size. A coupling is the size of eQVzz/h, for the isotope's tabulated quadrupole moment Q (Stone, IAEA, INDC(NDS)-0833, 2021). A site's number counts its element's sites in the structure's order.", "Spin–orbit coupling is left out, which can move the gradients at and beside In. In our tests it moved some heavy elements' by next to nothing, and Bi's in Bi₂Se₃ by over half.", "The remaining notes are on the crystal's structure and ground state.", "The gap of a halide in r²SCAN is typically 25 to 35% too narrow, by our tests."], "structure": {"cell": {"a": 13.382, "b": 5.287, "c": 5.829, "beta": 106.36}, "sites": [["In", "4c", 0.25, 0.25, 0], ["In", "4e", 0, 0.2457, 0.25], ["F", "8f", 0.1045, 0.405, 0.9522], ["F", "8f", 0.2037, 0.0633, 0.6682]], "relaxed_in": "r²SCAN", "starting_structure": "a calculated one from the Alexandria database"}, "values": {"sites": {"In1": {"Vzz_1e21_V_per_m2": -6.49, "asymmetry": 0.14, "Vzz_axis": "towards a neighbouring F", "isotope": "115In", "quadrupole_coupling_size_MHz": 121, "highest_NQR_line_MHz": 20.2}, "In2": {"Vzz_1e21_V_per_m2": -6.81, "asymmetry": 0.08, "Vzz_axis": "along b", "isotope": "115In", "quadrupole_coupling_size_MHz": 127, "highest_NQR_line_MHz": 21.2}, "F1": {"Vzz_1e21_V_per_m2": 9.62, "asymmetry": 0.37}, "F2": {"Vzz_1e21_V_per_m2": 10.8, "asymmetry": 0.27}}}, "ground_state": {"method": "r²SCAN", "program": "dft", "energy_above_hull_meV_per_atom": 0, "magnetic_order": "none"}, "notes_on_the_results": {"notes": ["By Löwdin's projections, In1's p orbital along the axis of Vzz holds 0.34 electrons, and the two across it 0.32 each on average; In2's p orbital along the axis of Vzz holds 0.29 electrons, and the two across it 0.19 each on average. These counts move charge from anions to cations, so they compare only between sites with like neighbours, and to about 0.03 electron. In our tests an imbalance of under 0.2 electron followed the gradient poorly."]}, "run_times": {"this_property": ["r²SCAN single point with electric field gradients (12 atoms, 243 k-points): 16 s on 4 vCPUs (AMD EPYC).", "r²SCAN single point (12 atoms, 243 k-points): 21 s on 4 vCPUs (AMD EPYC).", "Together these used 2.5 vCPU-minutes."]}}